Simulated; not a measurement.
{"series": "The ions of ZrCl₃₋ₙ(NEtMe)ₙ, in the gas", "what_changes": "the number of Cl ligands that NEtMe replaces, n", "about": "These values are gathered from the members' own records, and the series may have further members that aren't given here. A pair of members is compared in the methods that have both. The methods disagree on it if two put it in opposite orders, each by more than any stated margin, and it's otherwise too close to tell if one is within that margin. Signs are counted likewise. A percentage is null where the mean size is within the margin. Agreement between methods doesn't show that they're right.", "quantities": [{"quantity": "the vertical ionisation energy, in eV", "methods_and_checks": ["Single points in PySCF, in a triple-zeta basis with diffuse functions (quadruple zeta for CCSD(T)), on ωB97X-D3(BJ) structures, with a shared spin–orbit shift and, unless the value is vertical, zero-point energy. A member may never have been made. The check that follows covers only the members that are marked as within it. On 24 measured vertical ionisation energies of transition metals' compounds (d⁰ and d¹⁰ halides and oxides, metallocenes and two carbonyls), ωB97M-V is off by a mean of 0.22 eV (2.3%), which passes the limit of 5% that was set beforehand, as do its trends."], "members": [{"member": "ZrCl3", "note": "It's within the check.", "ωB97M-V": 8.09, "PBE0-D3(BJ)": 8.06, "r²SCAN-D4": 8.0, "B2GP-PLYP-D3(BJ)": 8.03, "CCSD(T)": 8.08}, {"member": "ZrCl2(NEtMe)", "ωB97M-V": 6.89, "PBE0-D3(BJ)": 6.86, "r²SCAN-D4": 6.83, "B2GP-PLYP-D3(BJ)": 6.8, "CCSD(T)": 6.87}, {"member": "Zr(NEtMe)3", "ωB97M-V": 5.16, "PBE0-D3(BJ)": 5.13, "r²SCAN-D4": 5.11, "B2GP-PLYP-D3(BJ)": 5.04}], "agreement": {"margin": 0.05, "all methods": {"on_each_member's_sign": {"agree": 3, "disagree": 0}, "on_each_pair's_order": {"agree": 3, "disagree": 0}}, "PBE0-D3(BJ) against ωB97M-V": {"on_each_member's_sign": {"agree": 3, "disagree": 0}, "on_each_pair's_order": {"agree": 3, "disagree": 0}, "mean_difference": -0.03, "mean_absolute_difference_as_percent_of_the_mean_size": 0.4, "mean_absolute_difference_in_changes_between_members_as_percent_of_their_mean_size": 0.0}, "r²SCAN-D4 against ωB97M-V": {"on_each_member's_sign": {"agree": 3, "disagree": 0}, "on_each_pair's_order": {"agree": 3, "disagree": 0}, "mean_difference": -0.0667, "mean_absolute_difference_as_percent_of_the_mean_size": 1.0, "mean_absolute_difference_in_changes_between_members_as_percent_of_their_mean_size": 1.4}, "B2GP-PLYP-D3(BJ) against ωB97M-V": {"on_each_member's_sign": {"agree": 3, "disagree": 0}, "on_each_pair's_order": {"agree": 3, "disagree": 0}, "mean_difference": -0.09, "mean_absolute_difference_as_percent_of_the_mean_size": 1.3, "mean_absolute_difference_in_changes_between_members_as_percent_of_their_mean_size": 2.0}, "CCSD(T) against ωB97M-V": {"on_each_member's_sign": {"agree": 2, "disagree": 0}, "on_each_pair's_order": {"agree": 1, "disagree": 0}, "mean_difference": -0.015, "mean_absolute_difference_as_percent_of_the_mean_size": 0.2, "mean_absolute_difference_in_changes_between_members_as_percent_of_their_mean_size": 0.8}}}, {"quantity": "the adiabatic ionisation energy, in eV", "methods_and_checks": ["Single points in PySCF, in a triple-zeta basis with diffuse functions (quadruple zeta for CCSD(T)), on ωB97X-D3(BJ) structures, with a shared spin–orbit shift and, unless the value is vertical, zero-point energy. A member may never have been made. Each ion has the lowest form that any start reached. Other isomers weren't searched for, and may lie lower. The check that follows covers only the members that are marked as within it. On 23 measured adiabatic ionisation energies of transition metals' compounds (small oxides, carbonyls, Cp compounds and three monofluorides), ωB97M-V is off by a mean of 0.22 eV (2.9%), which passes the limit of 5% that was set beforehand, as do its trends."], "members": [{"member": "ZrCl3", "ωB97M-V": 7.89, "PBE0-D3(BJ)": 7.81, "r²SCAN-D4": 7.77, "B2GP-PLYP-D3(BJ)": 7.83, "CCSD(T)": 7.88}, {"member": "ZrCl2(NEtMe)", "note": "ZrCl2(NEtMe)⁺ has 1 new Zr–C contact at a bonding distance (2.51 Å). So this value isn't comparable with an intact ion's.", "ωB97M-V": 6.59, "PBE0-D3(BJ)": 6.54, "r²SCAN-D4": 6.54, "B2GP-PLYP-D3(BJ)": 6.51, "CCSD(T)": 6.59}, {"member": "Zr(NEtMe)3", "note": "Zr(NEtMe)3⁺ has 2 new Zr–C contacts at a bonding distance (2.74 Å). So this value isn't comparable with an intact ion's.", "ωB97M-V": 4.74, "PBE0-D3(BJ)": 4.71, "r²SCAN-D4": 4.74, "B2GP-PLYP-D3(BJ)": 4.62}], "agreement": {"margin": 0.05, "all methods": {"on_each_member's_sign": {"agree": 3, "disagree": 0}, "on_each_pair's_order": {"agree": 3, "disagree": 0}}, "PBE0-D3(BJ) against ωB97M-V": {"on_each_member's_sign": {"agree": 3, "disagree": 0}, "on_each_pair's_order": {"agree": 3, "disagree": 0}, "mean_difference": -0.0533, "mean_absolute_difference_as_percent_of_the_mean_size": 0.8, "mean_absolute_difference_in_changes_between_members_as_percent_of_their_mean_size": 1.6}, "r²SCAN-D4 against ωB97M-V": {"on_each_member's_sign": {"agree": 3, "disagree": 0}, "on_each_pair's_order": {"agree": 3, "disagree": 0}, "mean_difference": -0.0567, "mean_absolute_difference_as_percent_of_the_mean_size": 0.9, "mean_absolute_difference_in_changes_between_members_as_percent_of_their_mean_size": 3.8}, "B2GP-PLYP-D3(BJ) against ωB97M-V": {"on_each_member's_sign": {"agree": 3, "disagree": 0}, "on_each_pair's_order": {"agree": 3, "disagree": 0}, "mean_difference": -0.0867, "mean_absolute_difference_as_percent_of_the_mean_size": 1.4, "mean_absolute_difference_in_changes_between_members_as_percent_of_their_mean_size": 1.9}, "CCSD(T) against ωB97M-V": {"on_each_member's_sign": {"agree": 2, "disagree": 0}, "on_each_pair's_order": {"agree": 1, "disagree": 0}, "mean_difference": -0.005, "mean_absolute_difference_as_percent_of_the_mean_size": 0.1, "mean_absolute_difference_in_changes_between_members_as_percent_of_their_mean_size": 0.8}}}, {"quantity": "the adiabatic electron affinity, in eV", "methods_and_checks": ["Single points in PySCF, in a triple-zeta basis with diffuse functions (quadruple zeta for CCSD(T)), on ωB97X-D3(BJ) structures, with a shared spin–orbit shift and, unless the value is vertical, zero-point energy. A member may never have been made. Each ion has the lowest form that any start reached. Other isomers weren't searched for, and may lie lower. The check that follows covers only the members that are marked as within it. On 36 measured adiabatic electron affinities of transition metals' compounds (mostly oxides and carbonyls, with only two halides), ωB97M-V is off by a mean of 0.20 eV (9.8%), which passes the limit of 12% that was set beforehand, as do its trends."], "members": [{"member": "ZrCl3", "note": "The methods disagree on the spin of ZrCl3⁻: the triplet is lower in PBE0-D3(BJ), by up to 0.02 eV. The relaxed ZrCl3⁻ is taken as the singlet in every method. In the reference determinant of B2GP-PLYP-D3(BJ), ZrCl3⁻ is a mixture of spins (⟨S²⟩ is 0.62, against 0.00 for a pure singlet), which makes B2GP-PLYP-D3(BJ) less sure.", "ωB97M-V": 1.42, "PBE0-D3(BJ)": 1.29, "r²SCAN-D4": 1.28, "B2GP-PLYP-D3(BJ)": 1.3, "CCSD(T)": 1.45}, {"member": "ZrCl2(NEtMe)", "ωB97M-V": 0.82, "PBE0-D3(BJ)": 0.66, "r²SCAN-D4": 0.62, "B2GP-PLYP-D3(BJ)": 0.79, "CCSD(T)": 0.91}, {"member": "Zr(NEtMe)3", "note": "Zr(NEtMe)3⁻ holds its electron so weakly that more diffuse functions might bind it markedly more.", "ωB97M-V": 0.1, "PBE0-D3(BJ)": 0.07, "r²SCAN-D4": 0.08, "B2GP-PLYP-D3(BJ)": 0.21}], "agreement": {"margin": 0.05, "all methods": {"on_each_member's_sign": {"agree": 3, "disagree": 0}, "on_each_pair's_order": {"agree": 3, "disagree": 0}}, "PBE0-D3(BJ) against ωB97M-V": {"on_each_member's_sign": {"agree": 3, "disagree": 0}, "on_each_pair's_order": {"agree": 3, "disagree": 0}, "mean_difference": -0.107, "mean_absolute_difference_as_percent_of_the_mean_size": 13.7, "mean_absolute_difference_in_changes_between_members_as_percent_of_their_mean_size": 9.8}, "r²SCAN-D4 against ωB97M-V": {"on_each_member's_sign": {"agree": 3, "disagree": 0}, "on_each_pair's_order": {"agree": 3, "disagree": 0}, "mean_difference": -0.12, "mean_absolute_difference_as_percent_of_the_mean_size": 15.4, "mean_absolute_difference_in_changes_between_members_as_percent_of_their_mean_size": 13.6}, "B2GP-PLYP-D3(BJ) against ωB97M-V": {"on_each_member's_sign": {"agree": 3, "disagree": 0}, "on_each_pair's_order": {"agree": 3, "disagree": 0}, "mean_difference": -0.0133, "mean_absolute_difference_as_percent_of_the_mean_size": 11.1, "mean_absolute_difference_in_changes_between_members_as_percent_of_their_mean_size": 17.4}, "CCSD(T) against ωB97M-V": {"on_each_member's_sign": {"agree": 2, "disagree": 0}, "on_each_pair's_order": {"agree": 1, "disagree": 0}, "mean_difference": 0.06, "mean_absolute_difference_as_percent_of_the_mean_size": 5.4, "mean_absolute_difference_in_changes_between_members_as_percent_of_their_mean_size": 10.0}}}, {"quantity": "the peak of the total cross section for ionisation by electrons, in Å²", "methods_and_checks": ["The binary-encounter-Bethe (BEB) model, on PySCF's Hartree–Fock orbitals with its threshold moved to DFT's ionisation energy, or on G₀W₀'s levels from ωB97X-D3(BJ). Both have core potentials beyond Ne. On 1 measured peak cross section of a transition metal's compound, BEB on Hartree–Fock's levels is off by 0.30 Å² (2.0%), but that is too few to judge."], "members": [{"member": "ZrCl3", "BEB on Hartree–Fock's levels": 13.1, "BEB on G₀W₀'s levels": 14.7}, {"member": "ZrCl2(NEtMe)", "BEB on Hartree–Fock's levels": 20.4, "BEB on G₀W₀'s levels": 23.1}, {"member": "Zr(NEtMe)3", "BEB on Hartree–Fock's levels": 36.1, "BEB on G₀W₀'s levels": 41.8}], "agreement": {"BEB on G₀W₀'s levels against BEB on Hartree–Fock's levels": {"on_each_member's_sign": {"agree": 3, "disagree": 0}, "on_each_pair's_order": {"agree": 3, "disagree": 0}, "mean_difference": 3.33, "mean_absolute_difference_as_percent_of_the_mean_size": 14.4, "mean_absolute_difference_in_changes_between_members_as_percent_of_their_mean_size": 17.8}}}, {"quantity": "the mean static electronic polarisability, in Å³", "methods_and_checks": ["ωB97M-V without its VV10 term, in PySCF, with all electrons in x2c-TZVPPall and diffuse functions. The polarisability is the electronic part alone, from the dipole in small static fields. The check that follows covers only the members that are marked as within it. On 16 measured polarisabilities (of hydrides, halides, three metallocenes and OsO4), ωB97M-V is off by a mean of 0.31 Å³ (3.6%), which passes the limit of 6% that was set beforehand, as do its trends."], "members": [{"member": "ZrCl3", "ωB97M-V": 12.7}, {"member": "ZrCl2(NEtMe)", "ωB97M-V": 18.2}, {"member": "Zr(NEtMe)3", "ωB97M-V": 29.6}]}]}